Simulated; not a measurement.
{"formula": "CsFeIrO6", "space_group": "P312", "property": "altermagnetism and spin splitting", "method": {"name": "r²SCAN+U (U = 2.5 eV on Fe)", "program": "dft", "known_error": "Its classing of a given order agreed with a second analysis for all 137 antiferromagnets in our tests, so it is as sure as the calculated order and structure."}, "notes": ["These values belong to the calculated collinear order, which may well not be the real one, and another order would have others.", "The values leave out spin–orbit coupling.", "The remaining notes are on the crystal's structure and ground state.", "r²SCAN+U can choose the wrong magnetic order, or give one to a crystal that really has none."], "caution": "The crystal's structure or ground state is in some doubt; see the notes after the results.", "structure": {"cell": {"a": 5.264, "c": 6.471}, "sites": [["Cs", "1a", 0, 0, 0], ["Fe", "1d", "1/3", "2/3", 0.5], ["Ir", "1f", "2/3", "1/3", 0.5], ["O", "6l", 0.426, 0.0159, 0.6707]], "relaxed_in": "r²SCAN+U (U = 2.5 eV on Fe)", "starting_structure": "a calculated one from the Alexandria database"}, "values": {"is_altermagnet": false, "largest_spin_moment_within_a_sphere_μB": 3.81}, "ground_state": {"method": "r²SCAN+U", "program": "dft", "energy_above_hull_meV_per_atom": 141, "magnetic_order": "antiferromagnetic", "kind_of_order_is_decided_in_this_method": false}, "notes_on_the_results": {"notes": ["In the calculated order, spins are parallel out to 5.26 Å, and opposed in all of the Fe–Fe pairs at 6.47 Å and in all at 8.34 Å. The real crystal's pattern can be another.", "It isn't an altermagnet, since a translation takes one spin's atoms to the other's, which makes the two spins' bands the same at every k-point. None of the orders that were searched is one.", "The remaining notes are on the crystal's structure and ground state.", "The magnetic order is undecided, since the lowest states are too close to rank with confidence.", "The crystal comes out as a metal with its U, which suits insulators: a U favours moments, and an order of charges or orbitals that would open a gap can be missed.", "Spin–orbit coupling takes the ground state's density of states at the Fermi level from 0.24 to 0.32 per eV per atom."]}}